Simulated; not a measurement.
{"formula": "KSn2Se4", "space_group": "Cm", "property": "Bader charges", "method": {"name": "r²SCAN+rVV10, with Bader's analysis of the density", "program": "our DFT code", "known_error": "In our tests on over 100 crystals, our DFT code's and VASP's mean charges of an element differed by 0.01 e in the median, and by about 0.3 e at most, in perchlorates, where our DFT code's match a calculation with all the electrons."}, "notes": ["Sites are numbered by element in the order of the structure's list, and are given only where an element's atoms differ by 0.05 e or more.", "A Bader charge is not an oxidation state: in a salt it's usually smaller, and in an alloy it also counts how the atoms share the space.", "Our own script averages the atoms' charges, and gives any maximum of the density on a bond between two like atoms of a non-metal or metalloid to those atoms.", "The values leave out spin–orbit coupling.", "The remaining notes are on the crystal's structure and ground state.", "The gap in r²SCAN+rVV10 is typically 20 to 30% too narrow, by our tests."], "structure": {"cell": {"a": 6.473, "b": 18.947, "c": 7.422, "beta": 96.8}, "sites": [["K", "4b", 0, 0.1549, 0], ["Sn", "2a", 0.4033, 0, 0.5864], ["Sn", "2a", 0.5083, 0, 0.0933], ["Sn", "4b", 0.4863, 0.189, 0.4058], ["Se", "2a", 0.1772, 0, 0.8365], ["Se", "2a", 0.1845, 0, 0.2864], ["Se", "4b", 0.0077, 0.3351, 0.0803], ["Se", "4b", 0.1175, 0.1879, 0.5032], ["Se", "4b", 0.1801, 0.4025, 0.6148]], "relaxed_in": "r²SCAN+rVV10", "starting_structure": "a calculated one from the Materials Project"}, "values": {"mean_charges_e": {"K": 0.84, "Sn": 1.17, "Se": -0.79}, "charges_of_unlike_sites_e": {"Sn1": 1.27, "Sn2": 0.86, "Sn3": 1.27, "Se1": -0.8, "Se2": -0.77, "Se3": -0.9, "Se4": -0.75, "Se5": -0.73}, "mean_basin_volumes_Å3": {"K": 23.1, "Sn": 23.3, "Se": 38.9}}, "ground_state": {"method": "r²SCAN+rVV10", "program": "our DFT code", "energy_above_hull_meV_per_atom": 17, "magnetic_order": "none"}, "run_times": {"this_property": ["Our DFT code, r²SCAN+rVV10 single point with Bader charges (14 atoms, 80 k-points): 30 s on 16 vCPUs (AMD EPYC)."]}}